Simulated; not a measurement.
{"formula": "Rb3SbH2", "space_group": "P-1", "property": "spin–orbit splittings at the band edges", "method": {"name": "r²SCAN with spin–orbit coupling", "program": "dft", "known_error": "In our tests on 11 semiconductors with no atom heavier than tellurium, r²SCAN's split-off energies were typically 5% under the measured ones (in Carrier and Wei, arXiv:cond-mat/0403409), while its gaps are usually too narrow, and its spin splittings have had only one test against measurement (Sakano et al., arXiv:1205.3005)."}, "notes": ["The bands, and so the gap, were made self-consistent with spin–orbit coupling, with no atom moved.", "The crystal has an inversion, which with time reversal keeps every level twofold, so no band's spins are split.", "Coordinates of k are in the reciprocal axes of the conventional cell.", "The remaining notes are on the crystal's structure and ground state.", "The gap in r²SCAN+rVV10 is typically 20 to 30% too narrow, by our tests."], "values": {"r²SCAN_gap_without_the_coupling_eV": 1.84, "r²SCAN_gap_with_the_coupling_eV": 1.76, "valence_top_at": "near k = (0.5, 0.08, −0.08)", "conduction_bottom_at": "near k = (0.05, 0, 0.49)", "valence_spin_splitting_meV": 0, "valence_spin_splitting_coefficient_α_eV_Å": 0, "conduction_spin_splitting_meV": 0, "conduction_spin_splitting_coefficient_α_eV_Å": 0}, "structure": {"cell": {"a": 4.889, "b": 5.752, "c": 13.694, "alpha": 93.73, "beta": 90.34, "gamma": 89.98}, "sites": [["Rb", "2i", 0.2465, 0.2638, 0.0926], ["Rb", "2i", 0.2488, 0.7891, 0.39], ["Rb", "2i", 0.2521, 0.6899, 0.6476], ["Sb", "2i", 0.2478, 0.2193, 0.8176], ["H", "2i", 0.2498, 0.277, 0.4678], ["H", "2i", 0.3955, 0.776, 0.1823]], "relaxed_in": "r²SCAN+rVV10", "starting_structure": "a calculated one from the Alexandria database"}, "ground_state": {"method": "r²SCAN+rVV10", "program": "dft", "energy_above_hull_meV_per_atom": 26, "magnetic_order": "none"}, "notes_on_the_results": {"notes": ["Without the coupling, neither edge is a threefold level that lies clear of the other bands, so no split-off energy is given."]}, "run_times": {"this_property": ["r²SCAN single point (12 atoms, 24 k-points): 16 s on 4 vCPUs (Intel Xeon).", "r²SCAN single point (12 atoms, 100 k-points): 11 s on 16 vCPUs (Intel Xeon).", "r²SCAN single point with band energies (12 atoms, 24 k-points, bands at 77 k-points): 15 s on 16 vCPUs (Intel Xeon).", "r²SCAN single point with band energies, 2 runs (12 atoms, 24 k-points): 17 s (bands at 14 k-points) and 19 s (bands at 30 k-points) on 4 vCPUs (Intel Xeon).", "r²SCAN+SOC single point with band energies (12 atoms, 24 k-points, with a search for the band edges over many further k-points): 14 s on 16 vCPUs (Intel Xeon).", "Together these used 14 vCPU-minutes."]}}